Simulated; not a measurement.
{"formula": "YFe6As4", "space_group": "P-6m2", "property": "altermagnetism and spin splitting", "method": {"name": "r²SCAN", "program": "dft", "known_error": "Its classing of a given order agreed with a second analysis for all 137 antiferromagnets in our tests, so it is as sure as the calculated order and structure."}, "notes": ["The remaining notes are on the crystal's structure and ground state.", "r²SCAN puts the magnetic metals Cr, Fe and Co too low in energy beside many of their compounds, so one that has been made can seem unstable, most of all where that element is among its competing phases.", "r²SCAN can give a metal moments that are too large, or that the real one lacks, and can choose the wrong order."], "caution": "The crystal's structure or ground state is in some doubt; see the notes after the results.", "structure": {"cell": {"a": 6.997, "c": 3.851}, "sites": [["Y", "1a", 0, 0, 0], ["Fe", "3j", 0.5478, 0.4522, 0], ["Fe", "3k", 0.2107, 0.7893, 0.5], ["As", "1c", "1/3", "2/3", 0], ["As", "3k", 0.8197, 0.1803, 0.5]], "relaxed_in": "r²SCAN", "starting_structure": "a calculated one from the Alexandria database"}, "values": {"is_altermagnet": false, "largest_spin_moment_within_a_sphere_μB": 2.79}, "ground_state": {"method": "r²SCAN", "program": "dft", "energy_above_hull_meV_per_atom": 128, "magnetic_order": "antiferromagnetic"}, "notes_on_the_results": {"notes": ["In the calculated order, spins are parallel out to 2.57 Å, and opposed in half of the Fe1–Fe2 pairs at 2.97 Å and in all of the Fe1–Fe1 pairs at 3.85 Å. An element's sites are numbered as they come in the structure. The real crystal's pattern can be another.", "It isn't an altermagnet, since a translation takes one spin's atoms to the other's, which makes the two spins' bands the same at every k-point. None of the orders that were searched is one.", "The remaining notes are on the crystal's structure and ground state.", "A non-collinear magnetic order, of which none was calculated, is likely to be lower.", "In its magnetic order, a distortion strains the crystal by up to 0.5% and shifts atoms by up to 0.03 Å, which is averaged out in the structure that is given."]}}